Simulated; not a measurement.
{"formula": "NiMnTeS", "space_group": "R3m", "property": "magnetic moments under pressure", "method": {"name": "r²SCAN+rVV10, from cells of slightly less and more volume with the shape and atoms relaxed, at 0 K", "program": "dft", "known_error": "In our tests of r²SCAN on three strongly magnetic metals, the net moment's fall with pressure was within 12% of the measured one in two of them, but three times too small in YFe₂, and in 29 crystals whose d ln m/d ln V was 1 or more, another meta-GGA found no magnetic order in half, and typically differed by a factor of two in the rest."}, "notes": ["Its molecules, chains or layers are only weakly bound to one another, so the modulus, and any slope per GPa, is rough.", "The values leave out spin–orbit coupling.", "The remaining notes are on the crystal's structure and ground state.", "Without a U, r²SCAN+rVV10 can turn an insulating sulfide or selenide with moments into a metal, as r²SCAN did GaV₄S₈ in our tests, though most such metals had no gap in HSE06 either.", "r²SCAN+rVV10 can give a metal moments that are too large, or that the real one lacks, and can choose the wrong order."], "structure": {"cell": {"a": 3.881, "c": 18.917}, "sites": [["Ni", "3a", 0, 0, 0], ["Mn", "3a", 0, 0, 0.4025], ["Te", "3a", 0, 0, 0.6115], ["S", "3a", 0, 0, 0.117]], "relaxed_in": "r²SCAN+rVV10", "starting_structure": "a calculated one from the Alexandria database"}, "values": {"log_moment_slope_with_log_volume": 0.51, "hydrostatic_bulk_modulus_GPa": 31.7}, "ground_state": {"method": "r²SCAN+rVV10", "program": "dft", "energy_above_hull_meV_per_atom": 126, "magnetic_order": "antiferromagnetic"}, "notes_on_the_results": {"notes": ["With 2% less and more volume (steps of 0.02 in ln V), and the shape and atoms relaxed, in the same magnetic order, the pressure changes by +0.69 and −0.58 GPa, which is a bulk modulus of 31.7 GPa. Each 1% of volume changes a by 0.16% and c by 0.68%.", "The integral of the spin density's size, which is 1.28 μB per atom, changes by −1.05% when squeezed and by +1.00% when stretched, so d ln m/d ln V is 0.51."]}, "run_times": {"this_property": ["r²SCAN+rVV10 relaxation in a fixed cell, 5 runs (8 atoms, 675 k-points, spin-polarised): from 15 s (2 steps) to 28 s (5 steps) on 16 vCPUs (AMD EPYC), summing to 1.7 min."]}}